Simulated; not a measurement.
{"formula": "K3PuV2O8", "space_group": "P-3m1", "property": "band gap", "method": {"name": "HSE06, without phonons or spin–orbit coupling", "program": "dft", "known_error": "We have no test on such magnets, and in our tests on four magnetic dioxides of actinides HSE06 missed the measured gap by 0.3 eV on average."}, "notes": ["The least direct gap is taken within one spin.", "HSE06 with spin–orbit coupling isn't set up here for magnets.", "Spin–orbit coupling, which is left out, splits a partly filled f shell, and may change this gap markedly.", "The remaining notes are on the crystal's structure and ground state.", "A partly filled 5f shell has several states in r²SCAN, and a calculation can end in one that is up to 0.1 eV per atom above the lowest, with another gap and another ranking of the magnetic orders.", "r²SCAN puts the filled 5f levels of plutonium too high and the empty ones too low, so the real gap may be much wider than r²SCAN's, as it was by 1.5 to 2 eV in our tests of three dioxides.", "The ground state's two gaps alone don't show whether spin–orbit coupling has inverted the bands.", "r²SCAN can choose the wrong magnetic order, or give one to a crystal that really has none."], "caution": "Some of these results are doubtful; see the notes after them.", "values": {"band_gap_eV": 2.2, "gap_type": "indirect", "valence_top_at": "M", "conduction_bottom_at": "Γ", "least_direct_gap_eV": 2.29, "least_direct_gap_at": "Γ", "band_gap_with_spin_orbit_eV": null}, "structure": {"cell": {"a": 5.954, "c": 7.641}, "sites": [["K", "1a", 0, 0, 0], ["K", "2d", "1/3", "2/3", 0.316], ["Pu", "1b", 0, 0, 0.5], ["V", "2d", "1/3", "2/3", 0.7688], ["O", "2d", "1/3", "2/3", 0.9841], ["O", "6i", 0.1756, 0.8244, 0.6871]], "relaxed_in": "r²SCAN", "starting_structure": "a calculated one from the Alexandria database"}, "ground_state": {"method": "r²SCAN", "program": "dft", "energy_above_hull_meV_per_atom": 14, "band_gap_eV": 0.64, "band_gap_with_spin_orbit_eV": 0.12, "magnetic_order": "ferromagnetic", "kind_of_order_is_decided_in_this_method": false}, "notes_on_the_results": {"notes": ["Both edges belong to the majority spin.", "HSE06's state is the lower of two that were found with the d or f orbitals filled differently, by 1 meV per atom.", "The remaining notes are on the crystal's structure and ground state.", "The ground state's moments on plutonium are the spins alone, without the orbital moments that spin–orbit coupling brings. The real moments on plutonium, and their order, may be quite different, or they may vanish.", "The magnetic order is undecided, since the lowest states are too close to rank with confidence.", "The gap depends on the order: in r²SCAN and on the same k-points, another state, with opposed spins and no net moment, has a gap that is 0.05 eV wider.", "A run with spin–orbit coupling can settle in several states, so it was started both afresh and from the saved density of a run without the coupling. The start from the density gives the values with the coupling, since it ended 143 meV per Pu atom below the fresh start, which had no gap, or one under 0.05 eV. These starts can't rule out a still lower state. Each run that read the density was on the DFT code, and its time includes a repeat of the run that saved it."]}, "run_times": {"this_property": ["HSE06 single point with band energies, 2 runs (14 atoms, 36 k-points, bands at 4 k-points, spin-polarised): 78 s to 2.7 min each on 16 vCPUs (AMD EPYC).", "PBEsol+U single point, 2 runs (14 atoms, 18 k-points, spin-polarised): 5 to 6 s each on 4 vCPUs (AMD EPYC).", "PBEsol+U search for the lowest filling of the orbitals (14 atoms, 18 k-points, spin-polarised, light settings): 57 s on 4 vCPUs (AMD EPYC).", "Together these used 69 vCPU-minutes."]}}